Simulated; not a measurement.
{"formula": "Ga2SbAs", "space_group": "I-42d", "property": "electric field gradients and quadrupole couplings", "method": {"name": "r²SCAN+rVV10", "program": "dft", "known_error": "In our tests on 74 crystals, 83 quadrupole couplings of various elements lay typically 10% from the measured ones, and within 25% four times in five, though small ones can be far off."}, "notes": ["The gradients are for atoms at rest. Vzz is the tensor's principal value of largest size. A coupling is the size of eQVzz/h, for the isotope's tabulated quadrupole moment Q (Stone, IAEA, INDC(NDS)-0833, 2021).", "Spin–orbit coupling is left out, which can move the gradients at and beside Sb. In our tests it moved some heavy elements' by next to nothing, and Bi's in Bi₂Se₃ by over half.", "The remaining notes are on the crystal's structure and ground state.", "Without spin–orbit coupling, a narrow gap in r²SCAN+rVV10 of a compound of Sb, Te, Hg or Tl can be too wide as well as too narrow.", "With spin–orbit coupling a gap in r²SCAN+rVV10 is usually too narrow, so it needn't be nearer the real one than the gap without."], "values": {"sites": {"Ga": {"Vzz_1e21_V_per_m2": -0.44, "asymmetry": 0.19, "isotope": "69Ga", "quadrupole_coupling_size_MHz": 1.81, "highest_NQR_line_MHz": 0.912}, "Sb": {"Vzz_1e21_V_per_m2": -0.8, "asymmetry": 0.0, "isotope": "121Sb", "quadrupole_coupling_size_MHz": 10.5, "highest_NQR_line_MHz": 3.15}, "As": {"Vzz_1e21_V_per_m2": 0.97, "asymmetry": 0.0, "Vzz_axis": "along c", "isotope": "75As", "quadrupole_coupling_size_MHz": 7.3, "highest_NQR_line_MHz": 3.65}}}, "structure": {"cell": {"a": 5.88, "c": 11.717}, "sites": [["Ga", "8d", 0.2749, 0.25, 0.125], ["Sb", "4a", 0, 0, 0], ["As", "4b", 0, 0, 0.5]], "relaxed_in": "r²SCAN+rVV10", "starting_structure": "a calculated one from the Alexandria database"}, "ground_state": {"method": "r²SCAN+rVV10", "program": "dft", "energy_above_hull_meV_per_atom": 17, "magnetic_order": "none"}, "notes_on_the_results": {"notes": ["By Löwdin's projections, As's p orbital along the axis of Vzz holds 1.19 electrons, and the two across it 1.20 each on average. These counts move charge from anions to cations, so they compare only between sites with like neighbours, and to about 0.03 electron. In our tests an imbalance of under 0.2 electron followed the gradient poorly."]}, "run_times": {"this_property": ["r²SCAN+rVV10 single point with electric field gradients (8 atoms, 200 k-points): 18 s on 4 vCPUs (AMD EPYC).", "r²SCAN+rVV10 single point (8 atoms, 200 k-points): 23 s on 4 vCPUs (AMD EPYC).", "Together these used 2.7 vCPU-minutes."]}}